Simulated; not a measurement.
{"formula": "Rb6Au3IBr2", "space_group": "C2/m", "property": "relaxed structure and formation energy", "method": {"name": "r²SCAN+rVV10", "program": "our DFT code"}, "notes": ["A learned potential took the relaxation's first steps, and DFT finished it. No distortion of lower symmetry was looked for, except any that an order of spins or orbitals brings, so the crystal may be unstable against one.", "The values with spin–orbit coupling rest on a further run, with no atom moved. All the others leave it out. In our tests on six compounds, our DFT code and VASP differed by 0.01 eV per atom on average in the coupling's effect on the formation energy.", "The hull is built from a list of measured and predicted phases of these elements, in the same method. Most of those were relaxed by a learned potential and then loosely by DFT, which in a few left the potential's cell as it was.", "In our tests the cohesive energies of 22 transition metals missed by 0.4 eV per atom on average, and a compound carries its elements' errors in proportion.", "A label such as Rb1 counts that element's sites, in the structure's order.", "The formation energy is relative to bcc Rb, fcc Au, solid I₂ and solid Br₂.", "Our list of phases has no other structure of this formula, so none was compared.", "In our tests on compounds of Rh, Ir, Pd, Pt or Au with oxygen or a halogen, the gap in r²SCAN+rVV10 was typically 30 to 50% narrower than HSE06's, which may itself be too wide."], "values": {"formation_energy_eV_per_atom": -1.012, "energy_above_hull_meV_per_atom": 65, "cohesive_energy_eV_per_atom": 2.75, "band_gap_eV": 3.19, "gap_is_direct": false, "least_direct_gap_eV": 3.27, "density_g_per_cm3": 4.62, "volume_Å3_per_atom": 41.65, "magnetic_order": "none", "formation_energy_with_spin_orbit_eV_per_atom": -0.974, "band_gap_with_spin_orbit_eV": 3.16, "least_direct_gap_with_spin_orbit_eV": 3.19, "dimensions_of_bonding": 3, "is_polar": false, "nearest_neighbours_Å": {"Rb–Au": 3.39, "Rb–Br": 3.42, "Rb–I": 3.55}, "neighbours": {"Rb1": "3 Br (1 at 3.42 and 2 at 3.44 Å) and 3 Au at 3.48 Å", "Rb2": "3 Au (1 at 3.42 and 2 at 3.50 Å), 2 Br at 3.46 Å and 1 I at 3.57 Å", "Rb3": "3 Au (2 at 3.39 and 1 at 3.46 Å), 1 Br at 3.44 Å and 2 I at 3.55 Å", "Au1": "6 Rb (4 at 3.39 and 2 at 3.48 Å) [octahedron]", "Au2": "6 Rb at 3.42 to 3.50 Å [octahedron, angles 88 to 94°]", "I": "6 Rb (4 at 3.55 and 2 at 3.57 Å) [IRb₆ octahedron, angles 87 to 93°]", "Br": "6 Rb (1 at 3.42, 3 at 3.44 and 2 at 3.46 Å) [BrRb₆ octahedron]"}, "lowest_mixture_of_other_formulas": [{"formula": "RbAu", "space_group": "Cmcm", "share_of_atoms": 0.5, "formation_energy_eV_per_atom": -0.26, "structure_is_from": "Alexandria"}, {"formula": "RbBr", "space_group": "Pm-3m", "share_of_atoms": 0.333, "formation_energy_eV_per_atom": -1.985, "structure_is_from": "the Materials Project"}, {"formula": "RbI", "space_group": "Fm-3m", "share_of_atoms": 0.167, "formation_energy_eV_per_atom": -1.71, "structure_is_from": "the Materials Project"}], "energy_above_that_mixture_meV_per_atom": 65}, "structure": {"cell": {"a": 21.398, "b": 4.886, "c": 9.842, "beta": 103.72}, "sites": [["Rb", "4i", 0.1673, 0, 0.0817], ["Rb", "4i", 0.1719, 0, 0.5893], ["Rb", "4i", 0.4972, 0, 0.2367], ["Au", "2a", 0, 0, 0], ["Au", "4i", 0.3364, 0, 0.6687], ["I", "2c", 0, 0, 0.5], ["Br", "4i", 0.3319, 0, 0.1644]], "relaxed_in": "r²SCAN+rVV10", "before_relaxation": {"source": "a calculated one from the Alexandria database", "space_group": "C2/m", "cell": {"a": 22.056, "b": 5.032, "c": 10.141, "beta": 103.59}, "sites": [["Rb", "4i", 0.1681, 0, 0.0787], ["Rb", "4i", 0.1706, 0, 0.5898], ["Rb", "4i", 0.4969, 0, 0.2392], ["Au", "2a", 0, 0, 0], ["Au", "4i", 0.335, 0, 0.6696], ["I", "2c", 0, 0, 0.5], ["Br", "4i", 0.3317, 0, 0.1651]]}}, "notes_on_the_results": {"notes": ["The RbAu in the mixture lies 20 meV per atom below a measured form, which is in space group Pm-3m (COD 1517938).", "The RbBr in the mixture lies 3 meV per atom below its usual form, which is in space group Fm-3m (COD 9009737).", "No moments survive from a start with parallel spins.", "The band gap is indirect, from a point near k = (1, 0.33, 0) to the zone-boundary point k = (1, 0, −0.5). The least direct gap lies at the zone-boundary point k = (0.5, 0.5, −0.5). Here k is in the reciprocal axes of the conventional cell."], "on_the_method": {"known_error": "On compounds with a large volume per atom in our tests, it missed measured formation enthalpies by 0.06 eV per atom and volumes by 1.7% on average. Its competing phases and elements may have used any of our builds. Put on one zero, their energies agreed within 0.13 meV per atom in nine of ten, but about one magnetic run in fifty ended in another state."}}, "run_times": {"relaxation_and_ground_state": ["The learned potential PET-MAD, first guess at the structure, which DFT may not use (12 atoms): 12 s on 4 vCPUs (AMD EPYC).", "Our DFT code, r²SCAN+rVV10 single point, 2 runs (12 atoms): 11 s (15 k-points) and 32 s (24 k-points, spin-polarised) on 4 vCPUs (Intel Xeon).", "Our DFT code, r²SCAN+rVV10 relaxation, 2 runs (12 atoms): 8 s (96 k-points, 2 steps) and 24 s (24 k-points, 6 steps) on 16 vCPUs.", "Our DFT code, r²SCAN+rVV10 single point with band energies, 2 runs (12 atoms, 24 k-points): 15 s (bands at 61 k-points) and 21 s (bands at 68 k-points) on 16 vCPUs (Intel Xeon).", "Our DFT code, r²SCAN+rVV10 single point with band energies (12 atoms, 24 k-points, bands at 11 k-points): 16 s on 4 vCPUs (Intel Xeon).", "Our DFT code, r²SCAN+rVV10+SOC single point with band energies (12 atoms, 15 k-points, bands at 10 k-points): 15 s on 16 vCPUs (Intel Xeon).", "Together these used 27 vCPU-minutes."]}}